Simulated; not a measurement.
{"formula": "Sr2CdZnO2Se2", "space_group": "P3m1", "property": "pair of antisites", "of": {"defect": "Cd and Zn on each other's sites", "charge": 0}, "method": {"name": "r²SCAN supercell, relaxed in a fixed cell", "program": "dft", "known_error": "It wasn't checked against measurement; in our tests larger cells changed it by up to 0.52 eV, and may change it by more where the two atoms aren't neighbours or leave their sites."}, "notes": ["Two nearby atoms of unlike elements, from among Cd, Sr and Zn, were exchanged in a supercell of 72 atoms that repeats every 12.2 Å, and all atoms were relaxed in the fixed cell.", "Only the neutral defect was calculated, though in a crystal with a gap a charged one may cost less.", "An element's sites are numbered in the order in which the structure lists them.", "The remaining notes are on the crystal's structure and ground state.", "The gap of an oxide of Zn, Cd, In or tetravalent Sn in r²SCAN is often half the real one."], "caution": "Some of these results are doubtful; see the notes after them.", "structure": {"cell": {"a": 4.071, "c": 12.198}, "sites": [["Sr", "1a", 0, 0, 0], ["Sr", "1b", "1/3", "2/3", 0.479], ["Cd", "1c", "2/3", "1/3", 0.7105], ["Zn", "1c", "2/3", "1/3", 0.21], ["O", "1c", "2/3", "1/3", 0.0558], ["O", "1c", "2/3", "1/3", 0.5362], ["Se", "1a", 0, 0, 0.2856], ["Se", "1b", "1/3", "2/3", 0.8091]], "relaxed_in": "r²SCAN", "starting_structure": "a calculated one from the Open Quantum Materials Database"}, "values": {"energy_to_exchange_two_nearby_atoms_eV": -0.01}, "ground_state": {"method": "r²SCAN", "program": "dft", "energy_above_hull_meV_per_atom": 13, "magnetic_order": "none"}, "notes_on_the_results": {"notes": ["The cheapest pair is Cd–Zn (6.10 Å), whose exchange takes −0.01 eV. Since that is below zero, the crystal is lower with some atoms exchanged than in this order.", "The mean distance to the atoms that were nearest to each site goes from 2.13 to 1.90 Å with Zn on Cd's site (1 O) and from 1.88 to 2.11 Å with Cd on Zn's site (1 O).", "The crystal's gap in r²SCAN is 2.12 eV, and the swap leaves no level deep in it, and no free electrons or holes.", "A learned potential (PET-OMat) gave DFT its first guesses, and found no other low minimum by pushing the atoms around this pair, leaving aside any in which it goes back. Also relaxed: Cd–Zn (6.09 Å), at the same energy. Further pairs were relaxed only with that potential, which puts Cd–Sr2 (3.67 Å), Cd–Sr1 (4.24 Å), Sr2–Zn (4.04 Å) and Sr1–Zn (3.48 Å) higher, though it can misrank them."]}, "run_times": {"this_property": ["The learned potential PET-OMat, relaxations of a supercell with an antisite pair (72 atoms, 6 defect positions): 36 s on 16 vCPUs (AMD EPYC).", "r²SCAN relaxation in a fixed cell, 3 runs (72 atoms, 4 k-points): from 24 s (5 steps) to 32 s (4 steps) on 16 vCPUs (Intel Xeon), summing to 81 s.", "r²SCAN single point, 6 runs (72 atoms): from 19 s to 44 s (both of those: 4 k-points, spin-polarised) on 16 vCPUs (Intel Xeon), summing to 3.4 min.", "r²SCAN single point, 2 runs (8 atoms): 7 s (36 k-points) and 10 s (144 k-points) on 4 vCPUs (Intel Xeon).", "Together these used 87 vCPU-minutes.", "Its runs, timed or not, include those on the perfect crystal."]}}